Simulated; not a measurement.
{"formula": "Pd2Pt6In", "space_group": "C2/m", "property": "optical response and colour of a metal", "method": {"name": "r²SCAN", "program": "dft", "known_error": "In our tests on 21 metals, its reflectance near 633 nm missed the measured one by 4 percentage points in the median, but by 19 to 28 in copper, TiN and AuAl₂, and in an earlier test by 38 in VN."}, "notes": ["The spectrum is that of independent particles, without local fields or spin–orbit coupling. The free electrons' damping isn't calculated, but taken as 0.1 eV. The transitions between bands are smeared by 0.1 eV, and their lifetimes, which would smooth peaks and dips, are left out.", "A reflectance is a flat surface's at normal incidence, and the colour is that of its mirror reflection in daylight. They and ε are means over polarisations. The film is free-standing and has that mean ε, and the sunlight is AM1.5G. The sphere is far smaller than the wavelength, and a value for a range is a mean over photon energy.", "The lowest plasmon is taken as the first energy at which ε₁ rises through zero with an ε₂ under 2, or under 5 if that zero is sharp."], "values": {"unscreened_plasma_energy_of_free_electrons_eV": 6.11, "least_unscreened_plasma_energy_over_polarisations_eV": 5.39, "polarisation_of_plasmon_and_onset": "in the direction in which the crystal conducts best", "lowest_plasmon_eV": null, "interband_onset_eV": null, "reflectance_percent": {"450 nm": 64, "550 nm": 69, "633 nm": 72, "650 nm": 72}, "permittivity_at_633_nm": {"ε1": -16, "ε2": 20}, "interband_ε2": {"0.5 eV": 103, "0.75 eV": 63, "1 eV": 42, "1.25 eV": 31, "1.5 eV": 26, "2 eV": 19, "3 eV": 11, "5 eV": 5.0}, "plasmonic_quality_−ε1/ε2_at_633_nm": 0.79, "colour_CIELAB": {"L*": 87, "a*": 0, "b*": 4, "C*": 4}, "sunlight_absorbed_by_an_opaque_piece_percent": 25, "daylight_through_a_10_nm_film_percent": 22, "width_of_hyperbolic_range_eV": 0.0, "absorption_of_a_small_sphere_in_water_um2_per_um3": {"400 to 700 nm": 15, "700 to 1350 nm": 2.9}, "mean_interband_ε2_from_800_to_2500_nm": 48}, "structure": {"cell": {"a": 14.262, "b": 2.844, "c": 8.469, "beta": 125.29}, "sites": [["Pd", "4i", 0.3343, 0, 0.0007], ["Pt", "4i", 0.0012, 0, 0.6664], ["Pt", "4i", 0.3321, 0, 0.3312], ["Pt", "4i", 0.3346, 0, 0.6688], ["In", "2a", 0, 0, 0]], "relaxed_in": "r²SCAN", "starting_structure": "a calculated one from the Alexandria database"}, "ground_state": {"method": "r²SCAN", "program": "dft", "energy_above_hull_meV_per_atom": 46, "magnetic_order": "none"}, "notes_on_the_results": {"notes": ["The free electrons' plasma energy is 6.11 eV (6.7 along b, 6.2 at 3° from a and 5.4 nearly perpendicular to the ab plane). The plasmon is given for light polarised in the direction in which the crystal conducts best. That polarisation's ε₁ first rises through zero at 5.48 eV, but with an ε₂ of 4.4 that is too damped to count as a plasmon. With such a loss a zero counts only if its width is under a fifth of its energy, and this one's width is 4.07 eV. That polarisation has no plasmon up to 24 eV.", "For light polarised in the direction in which the crystal conducts best, the ε₂ of the transitions between bands is already over 1 at 0.3 eV, the lowest energy that is looked at, so no onset is given.", "At 633 nm, depending on the polarisation, the reflectance runs from 69 to 75%, a contrast of 5 points by the unrounded values.", "The absorption of a small sphere of it in water has no strong, clear peak between 0.5 and 5 eV, but rises to 88 μm² per μm³ by 5 eV. The sphere's plasmon needs ε₁ near −3.5 and a small ε₂.", "From 5.49 eV to 6.06 eV, ε₁ is negative for one polarisation and positive for another. But to count as hyperbolic it has to be larger in size than ε₂ in both, and no such range is 0.05 eV wide. Within that stretch it comes nearest at 5.69 eV, where ε is −0.42 + 4.8i along c and 0.39 + 4.4i along b.", "The remaining notes are on the crystal's structure and ground state.", "The crystal lies 46 meV per atom above another structure of this formula, one built by analogy with a form of Pd₂Pt₆Sn, in space group P4_2/mnm."]}, "run_times": {"this_property": ["r²SCAN single point with independent-particle optics (9 atoms, 432 k-points, 216-point k-mesh for the optics, 167 bands, k·p interpolation between the k-points): 4.6 min on 4 vCPUs (Intel Xeon)."]}}